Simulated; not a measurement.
{"formula": "Mg7Ag2", "space_group": "P-3m1", "property": "Bader charges", "method": {"name": "r²SCAN, with Bader's analysis of the density", "program": "our DFT code", "known_error": "In our tests on over 100 crystals, our DFT code's and VASP's mean charges of an element differed by 0.01 e in the median, and by about 0.3 e at most, in perchlorates, where our DFT code's match a calculation with all the electrons."}, "notes": ["A Bader charge is not an oxidation state: in a salt it's usually smaller, and in an alloy it also counts how the atoms share the space.", "Our own script averages the atoms' charges, and gives any maximum of the density on a bond between two like atoms of a non-metal or metalloid to those atoms.", "Electrons between the atoms, as in an electride, count as an atom's unless the density has a maximum there."], "caution": "Some of these results are doubtful; see the notes after them.", "values": {"mean_charges_e": {"Mg": null, "Ag": -2.99}, "mean_basin_volumes_Å3": {"Mg": 11.6, "Ag": 44.7}, "electrons_outside_the_atoms_per_formula_unit": null}, "structure": {"cell": {"a": 4.84, "c": 8.961}, "sites": [["Mg", "1a", 0, 0, 0], ["Mg", "2c", 0, 0, 0.3308], ["Mg", "2d", "1/3", "2/3", 0.1874], ["Mg", "2d", "1/3", "2/3", 0.5541], ["Ag", "2d", "1/3", "2/3", 0.866]], "relaxed_in": "r²SCAN", "starting_structure": "a calculated one from the Alexandria database"}, "ground_state": {"method": "r²SCAN", "program": "our DFT code", "energy_above_hull_meV_per_atom": 41, "magnetic_order": "none"}, "notes_on_the_results": {"notes": ["The density has maxima away from the nuclei, whose 1.17 electrons per formula unit belong to no atom.", "Some are so faint that a small change of the density could remove them. Mg has +1.02 e with them and about +0.85 without, so its charge is not settled.", "The basins leave out 6% of the cell, where the density is under 0.001 electrons per bohr³ or belongs to no atom."]}, "run_times": {"this_property": ["Our DFT code, r²SCAN single point with Bader charges (9 atoms, 576 k-points): 40 s on 4 vCPUs (AMD EPYC)."]}}